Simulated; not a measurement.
{"formula": "FeSb2O4", "space_group": "P4_2/mbc", "property": "lattice thermal conductivity", "of": {"temperature_K": 300}, "method": {"name": "harmonic phonons by finite displacements in r²SCAN+U", "program": "Our DFT code for the forces and phonopy 4.13 for the interpolation, with our own scripts for the force constants and sums", "known_error": "In our tests of r²SCAN, 11 of 136 crystals with a measured structure had an imaginary mode, and in 7 crystals whose lowest mode was at 20i to 73i cm⁻¹, VASP's lay within 9 cm⁻¹ of it."}, "notes": ["The values leave out spin–orbit coupling.", "The remaining notes are on the crystal's structure and ground state.", "In our tests on oxides, the gap in r²SCAN with a U missed measured ones by 0.5 eV on average, and was about as often too wide as too narrow.", "r²SCAN+U can choose the wrong magnetic order, or give one to a crystal that really has none."], "caution": "Some of these results are doubtful; see the notes after them.", "structure": {"cell": {"a": 8.694, "c": 5.916}, "sites": [["Fe", "4d", 0, 0.5, 0.25], ["Sb", "8h", 0.1661, 0.1768, 0], ["O", "8g", 0.1793, 0.6793, 0.25], ["O", "8h", 0.1398, 0.3987, 0]], "relaxed_in": "r²SCAN+U (U = 2.5 eV on Fe)", "starting_structure": "a measured one from the Crystallography Open Database"}, "values": {"conductivity_W_per_m_K": null}, "ground_state": {"method": "r²SCAN+U", "program": "our DFT code", "energy_above_hull_meV_per_atom": 0, "magnetic_order": "antiferromagnetic"}, "notes_on_the_results": {"notes": ["No conductivity was calculated, since the Boltzmann equation needs every phonon to be real.", "There are imaginary modes at 3 of the 6 wavevectors that were calculated. The lowest calculated mode is 78i cm⁻¹ at Γ. It has 93% of its kinetic energy on O. O moves furthest. So the crystal would distort at 0 K, unless zero-point motion prevents it. Heat can make such a structure stable, which harmonic phonons can't show."]}, "run_times": {"this_property": ["Our DFT code, r²SCAN+U single point, 58 runs (spin-polarised): from 77 s (28 atoms, 64 k-points) to 12 min (56 atoms, 32 k-points) on 16 vCPUs, summing to 4.7 h.", "Our DFT code, PBEsol+U single point, 3 runs (28 atoms, spin-polarised): from 20 s (24 k-points) to 62 s (90 k-points) on 4 vCPUs, summing to 1.7 min.", "Our DFT code, PBEsol+U search for the lowest filling of the orbitals (28 atoms, 8 k-points, spin-polarised, light settings): 49 s on 4 vCPUs (AMD EPYC).", "Our DFT code, PBEsol+U relaxation (28 atoms, 24 k-points, spin-polarised, 6 steps): 26 s on 16 vCPUs (Intel Xeon).", "Our DFT code, PBEsol+U single point with band energies, 2 runs (28 atoms, 90 k-points, spin-polarised): 27 s (bands at 5 k-points) and 50 s (bands at 58 k-points) on 16 vCPUs.", "Our DFT code, PBEsol+U DFPT permittivity and Born charges with their ground state (28 atoms, 54 k-points, 96-point k-mesh for the field's response in a reduced basis, spin-polarised): 6.6 min on 16 vCPUs (AMD EPYC).", "phonopy, phonon spectrum and thermal properties from given force constants (28 atoms): 4 s on 4 vCPUs (AMD EPYC).", "phonopy, phonon density of states from given force constants (28 atoms): 2 s on 4 vCPUs (AMD EPYC).", "Together these used 77 vCPU-hours."]}}